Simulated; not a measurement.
{"formula": "Sr2SnSi2", "space_group": "Cmmm", "property": "plasma frequency and Fermi velocity", "method": {"name": "r²SCAN", "program": "The DFT code and BoltzTraP2 26.3.1", "known_error": "In our tests on 28 metals, its plasma frequencies missed the measured ones by 13% in the median and were mostly too high, most of all in the magnets Fe and FeSn, at 1.7 and 2.6 times the measured."}, "notes": ["BoltzTraP2 interpolated the bands from 678 irreducible k-points. The sums over the Fermi surface are at 300 K, without spin–orbit coupling. The plasma frequency is Drude's, unscreened. All electrons are taken to have one mean free path λ, which isn't calculated. Correlations that make electrons heavier are left out."], "values": {"plasma_frequency_eV": 3.99, "rms_fermi_velocity_1e5_m_per_s": 7.5, "resistivity_times_mean_free_path_1e-16_ohm_m2": 25.0, "lowest_plasma_frequency_eV": 3.41, "highest_plasma_frequency_eV": 4.64, "resistivity_times_mean_free_path_along_best_axis_1e-16_ohm_m2": 19.7, "resistivity_times_mean_free_path_along_worst_axis_1e-16_ohm_m2": 29.5}, "structure": {"cell": {"a": 3.904, "b": 14.781, "c": 4.686}, "sites": [["Sr", "4i", 0, 0.1283, 0], ["Sn", "2c", 0.5, 0, 0.5], ["Si", "4j", 0, 0.2963, 0.5]], "relaxed_in": "r²SCAN", "starting_structure": "a calculated one, made by putting other elements into a structure from the Materials Project or the Crystallography Open Database and relaxing it with the learned potential PET-OMat"}, "ground_state": {"method": "r²SCAN", "program": "dft", "energy_above_hull_meV_per_atom": 53, "magnetic_order": "none"}, "notes_on_the_results": {"notes": ["The plasma frequency is 4.64 eV along a, 3.82 along b and 3.41 along c, with a root mean square of 3.99. On their own k-mesh, these sums have 0.29 states per eV and atom at the Fermi level.", "The resistivity times λ is 19.7 × 10⁻¹⁶ Ω m² along a, 28.1 along b and 29.5 along c, with a harmonic mean of 25.0."]}, "run_times": {"this_property": ["r²SCAN single point with band energies, 2 runs (5 atoms, 420 k-points): 18 s (bands at 116 k-points) and 23 s (bands at 268 k-points) on 4 vCPUs (Intel Xeon).", "r²SCAN single point with band energies, 3 runs (5 atoms, 420 k-points): from 7 s (bands at 320 k-points) to 8 s (bands at 678 k-points) on 16 vCPUs (AMD EPYC), summing to 22 s.", "BoltzTraP2, band interpolation and Boltzmann transport, 3 runs (5 atoms, 5 bands): from 8 s (116 irreducible k-points) to 9 s (268 irreducible k-points) on 4 vCPUs (AMD EPYC), summing to 25 s.", "Together these used 10 vCPU-minutes."]}}